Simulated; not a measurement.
{"formula": "MnTi(BO3)2", "space_group": "R-3", "property": "infrared spectrum", "method": {"name": "r²SCAN+U (U = 1.7 eV on Mn and 1.4 eV on Ti), from the harmonic vibrations at Γ and the Born charges, with those charges from Berry phases, and with the electronic permittivity in HSE06", "program": "dft", "known_error": "In our tests of r²SCAN on 200 measured infrared and Raman lines of 41 crystals, half of the frequencies were within 1.6% and nine in ten within 7%, soft ones worst, but no intensity was compared with a measurement; none of those tests was on a magnet."}, "notes": ["In our tests HSE06's electronic permittivity was 5% below the measured one in MnO, and 7 to 25% below PBEsol+U's in four oxides.", "By symmetry, the optical modes are 4Ag + 4Eg, seen in Raman spectra alone; and 5Au + 5Eu, seen in infrared spectra alone.", "Only a few kinds of bond are examined in naming a mode's motion, so it may also stretch others.", "The magnetic order has less symmetry than the atoms, and the modes are averaged over its domains, so any splitting that it causes is left out.", "The lines are at their harmonic, transverse frequencies. Stability away from Γ wasn't calculated. Intensities are areas, averaged over directions and for a mole of the formula as it's written. A relative one has the largest as 100, and is null where symmetry forbids the line. Brackets give the direction of the field that is absorbed. Only the main shares of the kinetic energy are given.", "The remaining notes are on the crystal's structure and ground state.", "In our tests on oxides of divalent Mn or Ni, the gap in r²SCAN with a U was mostly too narrow, by up to 1.8 eV.", "r²SCAN+U can choose the wrong magnetic order, or give one to a crystal that really has none."], "caution": "The crystal's structure or ground state is in some doubt; see the notes after the results.", "structure": {"cell": {"a": 4.715, "c": 14.923}, "sites": [["Mn", "3a", 0, 0, 0], ["Ti", "3b", 0, 0, 0.5], ["B", "6c", 0, 0, 0.2437], ["O", "18f", 0.027, 0.3044, 0.2444]], "relaxed_in": "r²SCAN+U (U = 1.7 eV on Mn and 1.4 eV on Ti)", "starting_structure": "a calculated one from the Open Quantum Materials Database"}, "values": {"infrared_active_lines": 10, "strongest_line_cm-1": 1205, "its_intensity_km_per_mol": 6805, "total_intensity_km_per_mol": 13211, "highest_polar_longitudinal_frequency_cm-1": 1397, "lines": [{"frequency_cm-1": 187, "symmetry": "Eu (⊥ c)", "relative_intensity": 4, "raman_active": false, "kinetic_energy": "Mn 65%, O 22%"}, {"frequency_cm-1": 189, "symmetry": "Au (∥ c)", "relative_intensity": 7, "raman_active": false, "kinetic_energy": "Mn 63%, O 32%"}, {"frequency_cm-1": 243, "symmetry": "Eg", "relative_intensity": null, "raman_active": true, "kinetic_energy": "O 88%", "motion": "shifts BO₃ groups"}, {"frequency_cm-1": 266, "symmetry": "Eu (⊥ c)", "relative_intensity": 3, "raman_active": false, "kinetic_energy": "O 72%, Ti 20%", "motion": "turns BO₃ groups"}, {"frequency_cm-1": 321, "symmetry": "Au (∥ c)", "relative_intensity": 0, "raman_active": false, "kinetic_energy": "O 72%, Ti 18%", "motion": "turns BO₃ groups"}, {"frequency_cm-1": 333, "symmetry": "Ag", "relative_intensity": null, "raman_active": true, "kinetic_energy": "O 85%", "motion": "shifts BO₃ groups"}, {"frequency_cm-1": 334, "symmetry": "Eu (⊥ c)", "relative_intensity": 50, "raman_active": false, "kinetic_energy": "O 50%, Ti 45%", "motion": "stretches Ti–O"}, {"frequency_cm-1": 392, "symmetry": "Eg", "relative_intensity": null, "raman_active": true, "kinetic_energy": "O 97%", "motion": "turns BO₃ groups"}, {"frequency_cm-1": 421, "symmetry": "Au (∥ c)", "relative_intensity": 9, "raman_active": false, "kinetic_energy": "Ti 59%, O 30%", "motion": "stretches Ti–O"}, {"frequency_cm-1": 466, "symmetry": "Ag", "relative_intensity": null, "raman_active": true, "kinetic_energy": "O 76%, B 24%"}, {"frequency_cm-1": 629, "symmetry": "Eu (⊥ c)", "relative_intensity": 9, "raman_active": false, "kinetic_energy": "O 89%", "motion": "bends BO₃ groups"}, {"frequency_cm-1": 634, "symmetry": "Eg", "relative_intensity": null, "raman_active": true, "kinetic_energy": "O 91%", "motion": "bends BO₃ groups"}, {"frequency_cm-1": 690, "symmetry": "Au (∥ c)", "relative_intensity": 11, "raman_active": false, "kinetic_energy": "B 76%, O 23%", "motion": "bends BO₃ groups"}, {"frequency_cm-1": 726, "symmetry": "Ag", "relative_intensity": null, "raman_active": true, "kinetic_energy": "B 61%, O 39%", "motion": "bends BO₃ groups"}, {"frequency_cm-1": 947, "symmetry": "Au (∥ c)", "relative_intensity": 2, "raman_active": false, "kinetic_energy": "O 99%", "motion": "stretches B–O symmetrically"}, {"frequency_cm-1": 960, "symmetry": "Ag", "relative_intensity": null, "raman_active": true, "kinetic_energy": "O 100%", "motion": "stretches B–O symmetrically"}, {"frequency_cm-1": 1205, "symmetry": "Eu (⊥ c)", "relative_intensity": 100, "raman_active": false, "kinetic_energy": "B 76%, O 24%", "motion": "stretches B–O antisymmetrically"}, {"frequency_cm-1": 1222, "symmetry": "Eg", "relative_intensity": null, "raman_active": true, "kinetic_energy": "B 75%, O 25%", "motion": "stretches B–O antisymmetrically"}]}, "ground_state": {"method": "r²SCAN+U", "program": "dft", "energy_above_hull_meV_per_atom": 4, "magnetic_order": "antiferromagnetic", "kind_of_order_is_decided_in_this_method": false}, "notes_on_the_results": {"notes": ["The Born charges, as means over directions and each element's atoms, are 2.66 for Mn, 5.50 for Ti, 2.58 for B and −2.22 for O. A line's dipole needn't follow from the mean Born charges, since their principal values run from 0.92 to 3.41 for B and from −3.50 to −1.09 for O.", "The remaining notes are on the crystal's structure and ground state.", "The magnetic order is undecided, since the lowest states are too close to rank with confidence.", "The gap depends on the order: in r²SCAN+U and on the same k-points, another state, with a net moment of 5.0 μB per formula unit, has a gap that is 0.14 eV narrower."]}, "run_times": {"this_property": ["r²SCAN+U finite-difference Γ-point phonons with their ground state (20 atoms, 90 k-points, spin-polarised): 9.1 min on 16 vCPUs (AMD EPYC).", "r²SCAN+U single point with Berry-phase polarisation, 31 runs (20 atoms, 120 k-points, spin-polarised): 14 to 28 s each on 16 vCPUs (AMD EPYC), summing to 12 min.", "HSE06 single point (20 atoms, 24 k-points, spin-polarised): 24 s on 16 vCPUs (AMD EPYC).", "HSE06 DFPT permittivity and Born charges with their ground state (20 atoms, 24 k-points, further k-points of its own for the field's response, spin-polarised): 8.2 min on 16 vCPUs (AMD EPYC).", "Together these used 7.8 vCPU-hours."]}}